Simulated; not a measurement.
{"formula": "ScAgIn", "space_group": "P-62m", "property": "plasma frequency and Fermi velocity", "method": {"name": "r²SCAN", "program": "The DFT code and BoltzTraP2 26.3.1", "known_error": "In our tests on 28 metals, its plasma frequencies missed the measured ones by 13% in the median and were mostly too high, most of all in the magnets Fe and FeSn, at 1.7 and 2.6 times the measured."}, "notes": ["BoltzTraP2 interpolated the bands from 266 irreducible k-points. The sums over the Fermi surface are at 300 K, without spin–orbit coupling. The plasma frequency is Drude's, unscreened. All electrons are taken to have one mean free path λ, which isn't calculated. Correlations that make electrons heavier are left out."], "values": {"plasma_frequency_eV": 2.86, "rms_fermi_velocity_1e5_m_per_s": 4.15, "resistivity_times_mean_free_path_1e-16_ohm_m2": 26.7, "lowest_plasma_frequency_eV": 1.54, "highest_plasma_frequency_eV": 4.45, "resistivity_times_mean_free_path_along_best_axis_1e-16_ohm_m2": 11.9, "resistivity_times_mean_free_path_along_worst_axis_1e-16_ohm_m2": 71.2}, "structure": {"cell": {"a": 7.781, "c": 3.535}, "sites": [["Sc", "3f", 0.3891, 0, 0], ["Ag", "1a", 0, 0, 0], ["Ag", "2d", "1/3", "2/3", 0.5], ["In", "3g", 0.7204, 0, 0.5]], "relaxed_in": "r²SCAN", "starting_structure": "a calculated one from the Open Quantum Materials Database"}, "ground_state": {"method": "r²SCAN", "program": "dft", "energy_above_hull_meV_per_atom": 9, "magnetic_order": "none"}, "notes_on_the_results": {"notes": ["The plasma frequency is 1.54 eV in the ab plane and 4.45 along c, with a root mean square of 2.86. On their own k-mesh, these sums have 0.38 states per eV and atom at the Fermi level.", "The resistivity times λ is 71.2 × 10⁻¹⁶ Ω m² in the ab plane and 11.9 along c, with a harmonic mean of 26.7."]}, "run_times": {"this_property": ["r²SCAN single point with band energies (9 atoms, 275 k-points, bands at 49 k-points): 19 s on 4 vCPUs (AMD EPYC).", "r²SCAN single point with band energies, 4 runs (9 atoms, 275 k-points): from 7 s (bands at 120 k-points) to 22 s (bands at 320 k-points) on 16 vCPUs (AMD EPYC), summing to 61 s.", "BoltzTraP2, band interpolation and Boltzmann transport, 3 runs (9 atoms, 7 bands): from 4 s (49 irreducible k-points) to 4 s (266 irreducible k-points) on 4 vCPUs (AMD EPYC), summing to 12 s.", "Together these used 18 vCPU-minutes."]}}